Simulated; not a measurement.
{"formula": "ZrIn3", "space_group": "I4/mmm", "property": "Bader charges", "method": {"name": "r²SCAN, with Bader's analysis of the density", "program": "our DFT code", "known_error": "In our tests on over 100 crystals, our DFT code's and VASP's mean charges of an element differed by 0.01 e in the median, and by about 0.3 e at most, in perchlorates, where our DFT code's match a calculation with all the electrons."}, "notes": ["Sites are numbered by element in the order of the structure's list, and are given only where an element's atoms differ by 0.05 e or more.", "A Bader charge is not an oxidation state: in a salt it's usually smaller, and in an alloy it also counts how the atoms share the space.", "Our own script averages the atoms' charges, and gives any maximum of the density on a bond between two like atoms of a non-metal or metalloid to those atoms.", "Electrons between the atoms, as in an electride, count as an atom's unless the density has a maximum there."], "values": {"mean_charges_e": {"Zr": 1.15, "In": -0.38}, "charges_of_unlike_sites_e": {"In1": -0.42, "In2": -0.29, "In3": -0.44}, "mean_basin_volumes_Å3": {"Zr": 17.7, "In": 23.8}}, "structure": {"cell": {"a": 4.321, "c": 19.089}, "sites": [["Zr", "4e", 0, 0, 0.1191], ["In", "4c", 0, 0.5, 0], ["In", "4d", 0, 0.5, 0.25], ["In", "4e", 0, 0, 0.3764]], "relaxed_in": "r²SCAN", "starting_structure": "a calculated one from the Materials Project"}, "ground_state": {"method": "r²SCAN", "program": "our DFT code", "energy_above_hull_meV_per_atom": 0, "magnetic_order": "none"}, "run_times": {"this_property": ["Our DFT code, r²SCAN single point with Bader charges (8 atoms, 512 k-points): 16 s on 4 vCPUs (AMD EPYC)."]}}